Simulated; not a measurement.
{"formula": "Sc5Cu3", "space_group": "P4/mmm", "property": "Bader charges", "method": {"name": "r²SCAN, with Bader's analysis of the density", "program": "our DFT code", "known_error": "In our tests on over 100 crystals, our DFT code's and VASP's mean charges of an element differed by 0.01 e in the median, and by about 0.3 e at most, in perchlorates, where our DFT code's match a calculation with all the electrons."}, "notes": ["Sites are numbered by element in the order of the structure's list, and are given only where an element's atoms differ by 0.05 e or more.", "A Bader charge is not an oxidation state: in a salt it's usually smaller, and in an alloy it also counts how the atoms share the space.", "Our own script averages the atoms' charges, and gives any maximum of the density on a bond between two like atoms of a non-metal or metalloid to those atoms.", "Electrons between the atoms, as in an electride, count as an atom's unless the density has a maximum there.", "The remaining notes are on the crystal's structure and ground state.", "r²SCAN can give a metal moments that are too large, or that the real one lacks, and can choose the wrong order."], "caution": "The crystal's structure or ground state is in some doubt; see the notes after the results.", "values": {"mean_charges_e": {"Sc": 1.13, "Cu": -1.85}, "charges_of_unlike_sites_e": {"Sc1": 1.5, "Sc2": 1.06, "Sc3": 1.02, "Cu1": -2.01, "Cu2": -1.77}, "mean_basin_volumes_Å3": {"Sc": 15.2, "Cu": 25.3}, "electrons_outside_the_atoms_per_formula_unit": 0.12}, "structure": {"cell": {"a": 3.231, "c": 14.661}, "sites": [["Sc", "1a", 0, 0, 0], ["Sc", "2g", 0, 0, 0.22], ["Sc", "2h", 0.5, 0.5, 0.3904], ["Cu", "1b", 0, 0, 0.5], ["Cu", "2h", 0.5, 0.5, 0.1111]], "relaxed_in": "r²SCAN", "starting_structure": "a calculated one from the Alexandria database"}, "ground_state": {"method": "r²SCAN", "program": "our DFT code", "energy_above_hull_meV_per_atom": 48, "magnetic_order": "antiferromagnetic", "kind_of_order_is_decided_in_this_method": false}, "notes_on_the_results": {"notes": ["The density has maxima away from the nuclei, whose 0.12 electrons per formula unit belong to no atom.", "The remaining notes are on the crystal's structure and ground state.", "The magnetic order is undecided, since the lowest states are too close to rank with confidence."]}, "run_times": {"this_property": ["Our DFT code, r²SCAN single point with Bader charges (16 atoms, 288 k-points, spin-polarised): 1.8 min on 16 vCPUs (AMD EPYC)."]}}